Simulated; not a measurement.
{"formula": "LiTcF5", "space_group": "C2/c", "property": "effective masses", "method": {"name": "r²SCAN without spin–orbit coupling or phonons, as the bare bands' conductivity masses, averaged over each edge's carriers at 300 K", "program": "The DFT code and BoltzTraP2 26.3.1", "known_error": "We have no test on magnets or on bands as narrow as its holes', whose masses depend strongly on the functional, and whose real carriers often hop as small polarons."}, "notes": ["A carrier's mass is the harmonic mean over directions.", "The distance to the next band is the least at one k-point, among the states within 0.1 eV of the edge.", "The moments are held in their order, which a real crystal may have lost at 300 K. Another order, even of nearly the same energy, can halve or double a heavy mass.", "Values are capped at 50 mₑ. A heavier mass is only rough, and the interpolation's noise can make it far too light.", "Coordinates of k are in the reciprocal axes of the conventional cell.", "The remaining notes are on the crystal's structure and ground state.", "r²SCAN can choose the wrong magnetic order, or give one to a crystal that really has none."], "caution": "Some of these results are doubtful; see the notes after them.", "structure": {"cell": {"a": 8.094, "b": 7.029, "c": 7.651, "beta": 118.65}, "sites": [["Li", "4e", 0, 0.4291, 0.25], ["Tc", "4a", 0, 0, 0], ["F", "4e", 0, 0.9214, 0.25], ["F", "8f", 0.0394, 0.2604, 0.4555], ["F", "8f", 0.2338, 0.4559, 0.8533]], "relaxed_in": "r²SCAN", "starting_structure": "a calculated one from the Alexandria database"}, "values": {"electron_mass_mₑ": 1.7, "electron_masses_by_direction_mₑ": {"along c": 0.58, "along b": 50, "normal to the bc plane": "over 50"}, "electron_density_of_states_mass_mₑ": 6.7, "effective_density_of_conduction_states_at_300_K_per_cm3": 4.4e+20, "conduction_bottom_at": "Γ", "distance_to_the_next_conduction_band_of_its_spin_eV": 0.31, "hole_mass_mₑ": 16, "hole_masses_by_direction_mₑ": {"along a": 9.3, "along b": 12, "normal to the ab plane": "over 50"}, "hole_density_of_states_mass_mₑ": 20, "effective_density_of_valence_states_at_300_K_per_cm3": 2.3e+21, "valence_top_at": "zone-boundary point k = (0.5, 0.5, −0.5)", "distance_to_the_next_valence_band_of_its_spin_eV": 0.42}, "ground_state": {"method": "r²SCAN", "program": "dft", "energy_above_hull_meV_per_atom": 19, "magnetic_order": "antiferromagnetic"}, "notes_on_the_results": {"notes": ["Electrons, whose edge lies at Γ: 0.58 mₑ along c, 49.7 along b and 95 normal to the bc plane, with a harmonic mean of 1.72. Their density-of-states mass, with all bands and valleys, is 6.72 mₑ. At the edge's own wavevector, the next band of its spin lies 0.44 eV higher. Among the states within 0.1 eV of the edge, that vertical distance falls to about 0.31 eV.", "Holes, whose edge lies at the zone-boundary point k = (0.5, 0.5, −0.5): 9.31 mₑ along a, 12.3 along b and 1500 normal to the ab plane, with a harmonic mean of 15.8. Their density-of-states mass, with all bands and valleys, is 20.2 mₑ. At the edge's own wavevector, the next band of its spin lies 0.53 eV lower. Among the states within 0.1 eV of the edge, that vertical distance falls to about 0.42 eV.", "The gap of these bands, 2.03 eV, is well under HSE06's, 3.63, so their edges may be other states than the real ones, or have other shapes.", "The remaining notes are on the crystal's structure and ground state.", "Without a U, the gap in r²SCAN of a compound with moments on an open d shell can be several times too narrow."]}, "run_times": {"this_property": ["r²SCAN single point with band energies, 5 runs (14 atoms, 243 k-points, spin-polarised): from 15 s (bands at 136 k-points) to 67 s (bands at 306 k-points) on 16 vCPUs, summing to 2.9 min.", "BoltzTraP2, band interpolation and Boltzmann transport (14 atoms, 6 bands, 674 irreducible k-points): 15 s on 4 vCPUs (AMD EPYC).", "Together these used 48 vCPU-minutes."]}}